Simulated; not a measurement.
{"formula": "KMoSbO6", "space_group": "Ima2", "property": "relaxed structure and formation energy", "method": {"name": "r²SCAN", "program": "dft", "known_error": "On oxides and halides in our tests, it missed measured formation enthalpies by 0.07 eV per atom and volumes by 1% on average. Its competing phases and elements may have used any of our builds. Put on one zero, their energies agreed within 0.13 meV per atom in nine of ten, but about one magnetic run in fifty ended in another state."}, "notes": ["A learned potential took the relaxation's first steps, and DFT finished it. No distortion of lower symmetry was looked for, except any that an order of spins or orbitals brings, so the crystal may be unstable against one.", "The values with spin–orbit coupling rest on a further run, with no atom moved. All the others leave it out.", "The hull is built from a list of measured and predicted phases of these elements, in the same method. Most of those were relaxed by a learned potential and then loosely by DFT, which in a few left the potential's cell as it was.", "In our tests the cohesive energies of 22 transition metals missed by 0.4 eV per atom on average, and a compound carries its elements' errors in proportion.", "A label such as O1 counts that element's sites, in the structure's order.", "The formation energy is relative to bcc K, bcc Mo, rhombohedral Sb and O₂ molecules.", "Our list of phases has no other structure of this formula, so none was compared.", "The gap in r²SCAN is typically 20 to 30% too narrow, by our tests."], "values": {"formation_energy_eV_per_atom": -1.956, "energy_above_hull_meV_per_atom": 0, "cohesive_energy_eV_per_atom": 4.85, "band_gap_eV": 2.88, "gap_is_direct": false, "least_direct_gap_eV": 2.91, "density_g_per_cm3": 4.19, "volume_Å3_per_atom": 15.52, "magnetic_order": "none", "formation_energy_with_spin_orbit_eV_per_atom": -1.952, "band_gap_with_spin_orbit_eV": 2.88, "least_direct_gap_with_spin_orbit_eV": 2.88, "dimensions_of_bonding": 3, "is_polar": true, "nearest_neighbours_Å": {"Mo–O": 1.71, "Sb–O": 1.96, "K–O": 2.75}, "neighbours": {"K": "7 O at 2.75 to 3.16 Å [2 more O at 3.45 Å]", "Mo": "5 O (1 at 1.71, 2 at 1.88 and 2 at 1.90 Å) [MoO₅ square pyramid]", "Sb": "6 O (2 at 1.96, 2 at 1.97 and 2 at 1.98 Å) [SbO₆ octahedron, angles 86 to 94°]", "O1": "2 Sb at 1.96 Å (132° apart) and 2 K at 2.79 and 2.99 Å", "O2": "1 Mo at 1.71 Å and 1 K at 3.16 Å", "O3": "1 Mo at 1.88 Å, 1 Sb at 1.97 Å (Mo–O–Sb 149°) and 1 K at 3.08 Å", "O4": "1 Mo at 1.90 Å, 1 Sb at 1.98 Å (Mo–O–Sb 136°) and 1 K at 2.75 Å"}, "shortest_distances_of_other_pairs_Å": {"Sb–Sb": 3.58, "Mo–Sb": 3.6, "K–Sb": 3.77, "K–Mo": 3.98}, "lowest_mixture_of_other_formulas": [{"formula": "KSb5O13", "space_group": "P2_1/m", "share_of_atoms": 0.422, "formation_energy_eV_per_atom": -1.573, "structure_is_from": "the Materials Project"}, {"formula": "K2Mo2O7", "space_group": "P-1", "share_of_atoms": 0.367, "formation_energy_eV_per_atom": -2.25, "structure_is_from": "the Materials Project"}, {"formula": "K2Mo4O13", "space_group": "Pbca", "share_of_atoms": 0.211, "formation_energy_eV_per_atom": -2.191, "structure_is_from": "the Materials Project"}], "energy_above_that_mixture_meV_per_atom": -5}, "structure": {"cell": {"a": 7.157, "b": 9.716, "c": 8.035}, "sites": [["K", "4b", 0.25, 0.1535, 0], ["Mo", "4b", 0.25, 0.7274, 0.1633], ["Sb", "4a", 0, 0, 0.3683], ["O", "4b", 0.25, 0.0826, 0.3622], ["O", "4b", 0.25, 0.6482, 0.3538], ["O", "8c", 0.065, 0.633, 0.0437], ["O", "8c", 0.0669, 0.6333, 0.6923]], "relaxed_in": "r²SCAN", "before_relaxation": {"source": "a guess, made by putting other elements into another crystal's structure, and relaxing or resizing it with learned potentials", "space_group": "Ima2", "cell": {"a": 7.134, "b": 9.432, "c": 8.426}, "sites": [["K", "4b", 0.25, 0.1528, 0], ["Mo", "4b", 0.25, 0.7191, 0.1527], ["Sb", "4a", 0, 0, 0.3562], ["O", "4b", 0.25, 0.0864, 0.3501], ["O", "4b", 0.25, 0.6208, 0.3231], ["O", "8c", 0.0652, 0.6382, 0.0232], ["O", "8c", 0.0672, 0.6381, 0.6885]]}}, "notes_on_the_results": {"notes": ["Through its 5 O, Mo shares corners with 4 Sb. Through its 6 O, Sb shares corners with 4 Mo and 2 Sb (Sb–O–Sb 132°). That count leaves out K.", "No moments survive from a start with parallel spins.", "The band gap is indirect, from a point near k = (0.54, 0, 0) to the zone-boundary point k = (0.5, 0.5, 0). The least direct gap lies at a point near k = (0.52, 0, 0). Here k is in the reciprocal axes of the conventional cell."]}, "run_times": {"relaxation_and_ground_state": ["The learned potential PET-MAD, first guess at the structure, which DFT may not use (18 atoms): 22 s on 4 vCPUs (Intel Xeon).", "r²SCAN single point, 3 runs (18 atoms): from 14 s (3×3×3 k-mesh) to 41 s (32 k-points, spin-polarised) on 4 vCPUs (Intel Xeon), summing to 94 s.", "r²SCAN relaxation (18 atoms, 32 k-points, 10 steps): 46 s on 4 vCPUs (Intel Xeon).", "r²SCAN single point with band energies (18 atoms, 45 k-points, bands at 56 k-points): 24 s on 16 vCPUs (Intel Xeon).", "r²SCAN single point with band energies (18 atoms, 45 k-points, bands at 23 k-points): 36 s on 4 vCPUs (Intel Xeon).", "r²SCAN+SOC single point with band energies (18 atoms, 3×3×3 k-mesh, bands at 12 k-points): 23 s on 16 vCPUs (Intel Xeon).", "Together these used 26 vCPU-minutes."]}}